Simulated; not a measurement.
{"material": "Hf₂Au on GaAs(001)", "family": "metallic compounds on III–V and II–VI semiconductors", "design": {"semiconductor": "GaAs", "face": "(001)", "contact": "Hf2Au"}, "name": "Hf₂Au on GaAs(001)", "semiconductor": "GaAs", "semiconductor_face": "(001)", "contact": "Hf2Au", "contact_structure": "relaxed from COD 1510176", "contact_space_group": "I4/mmm", "spin": "none, so any magnetic order is left out", "terminating_element": null, "segregated_element": null, "method": "Periodic cells of alternating semiconductor and contact, each with two interfaces and its own orientation of the contact, which takes the strain. The learned potential PET-MAD chose each cell's endings and arrangement. Our DFT code then relaxed all but the semiconductor's middle in r²SCAN (PAW, 480 eV). A barrier joins r²SCAN's Fermi level to the bulk's HSE06 band edges through the electrostatic potential in that middle, with spin–orbit coupling in the valence edge. It and the interface energy are means of the cell's two interfaces. The interface energy is against the bulk semiconductor and the strained contact, whose strain energy is the learned potential's, at the chemical potentials given, and against the pure element for any added atoms. A relaxation has settled once its forces are under 0.12 eV/Å and the next step promises under 0.03 eV, or once they are under 0.35 eV/Å and two steps have gained under 0.03 eV.", "check_against_measurements": {"summary": "This method failed its comparison with measurements on such contacts. Against 47 published barriers of cleanly laid contacts on III–V crystals, nearly all pure metals and two on an antimony-covered face, it was 0.30 eV off (root mean square), and 0.19 eV too low on average. The difference between two contacts on one crystal was 0.22 eV off, which is worse than the 0.17 eV of predicting none, though the difference between two semiconductors under one metal did beat that. These compounds, the ordered alloys and interface energies are unchecked. So these values are this method's, and aren't known to be a real contact's.", "properties": {}}, "notes": ["arsenic's chemical potential is against its layers as r²SCAN relaxed them, which lie much further apart than in grey arsenic", "every interface is clean and at 0 K; the search lets the outer 3 to 4 Å of each crystal mix, which for a reactive metal can take up most or all of the contact, as that may be only 11 Å thick", "the search is short and can miss the lowest arrangement, and the barriers have no image lowering or band bending", "the k-mesh is shifted to leave out the zone's centre, so states at a band's very edge aren't sampled; a negative barrier means that the Fermi level lies in the band, and its size is rough", "VASP supplied the band edges' small steps from the k-mesh to the true extrema, and the spin–orbit shift"], "caution": "Some of these results are doubtful; see the notes after them.", "electron_barrier_eV": 0.38, "hole_barrier_eV": 0.84, "hse06_band_gap_eV": 1.23, "interface_energy_J_per_m2": 0.49, "values_are": "means over the cells", "cells_without_a_result": 0, "barrier_standard_error_eV": 0.24, "barrier_standard_error_is": "from the difference between a cell's two interfaces", "chemical_potentials_against_the_elements_eV": {"Ga": -0.45, "As": -0.45, "Hf": -0.35, "Au": -0.69}, "cells": [{"contact_face": "(001)", "contact_strains_percent": [-1.8, -1.8], "area_angstrom2": 80.4, "formula": "As39Au16Ga38Hf44", "electron_barrier_eV": 0.38, "hole_barrier_eV": 0.84, "interface_energy_J_per_m2": 0.49, "rough_electron_barriers_at_the_semiconductors_upper_and_lower_faces_from_the_field_in_its_middle_eV": [0.63, 0.14], "depth_of_the_deepest_atom_whose_bonding_differs_from_the_bulks_angstrom": 5.5, "k_mesh": [4, 4, 1], "largest_force_eV_per_angstrom": 0.076, "relaxation_settled": true, "thickest_mixed_layer_angstrom": 2.5, "contact_atoms": 60, "contact_atoms_over_3.6_angstrom_from_the_semiconductors": 29, "structure_from_the_learned_potential": {"lattice_angstrom": [[4.01, 8.019, 0.0], [-8.019, 4.01, 0.0], [-1.005, 3.878, 36.161]], "species": ["Hf", "Hf", "Hf", "Hf", "Hf", "Hf", "Hf", "Hf", "As", "As", "As", "Hf", "Hf", "Hf", "Hf", "Hf", "As", "Hf", "Ga", "Ga", "Ga", "Ga", "Ga", "As", "As", "As", "As", "As", "Ga", "Ga", "Ga", "Ga", "Ga", "As", "As", "As", "As", "As", "Ga", "Ga", "Ga", "Ga", "Ga", "As", "As", "As", "As", "As", "Ga", "Ga", "Ga", "Ga", "Ga", "As", "As", "As", "As", "As", "Ga", "Ga", "Ga", "Ga", "Ga", "As", "As", "As", "As", "As", "Ga", "Ga", "Ga", "Ga", "Ga", "As", "As", "As", "As", "As", "Ga", "Ga", "Ga", "Ga", "Ga", "As", "As", "Hf", "As", "As", "As", "Hf", "Hf", "Hf", "Hf", "Hf", "Ga", "Ga", "Ga", "Hf", "Hf", "Hf", "Hf", "Hf", "Hf", "Hf", "Hf", "Au", "Au", "Au", "Au", "Au", "Au", "Au", "Au", "Hf", "Hf", "Hf", "Hf", "Hf", "Hf", "Hf", "Hf", "Hf", "Hf", "Hf", "Hf", "Hf", "Hf", "Hf", "Hf", "Au", "Au", "Au", "Au", "Au", "Au", "Au", "Au"], "cartesian_positions_angstrom": [[0.099, 7.766, -14.281], [-5.643, 5.644, -14.251], [-0.905, 0.726, -14.127], [-4.885, 2.705, -14.115], [1.19, 4.817, -14.075], [-2.833, 6.691, -13.913], [-1.817, 3.763, -13.877], [-3.899, 9.692, -13.818], [0.432, 2.64, -12.714], [-2.972, 1.608, -12.391], [-0.706, 6.012, -12.296], [-6.857, 3.945, -12.043], [1.91, 7.018, -11.905], [-4.985, 7.456, -11.874], [-1.559, 8.725, -11.87], [-3.891, 4.13, -11.625], [-3.919, 9.764, -10.952], [-0.042, 4.111, -10.539], [-0.854, 1.392, -10.488], [-2.707, 6.368, -10.292], [-5.904, 5.721, -9.938], [-1.577, 10.385, -9.758], [1.889, 5.799, -9.531], [-2.208, 4.144, -8.956], [-1.878, 8.105, -8.683], [2.033, 8.031, -8.575], [-6.056, 7.71, -8.377], [-6.037, 4.064, -8.185], [0.04, 8.003, -7.145], [-3.877, 8.046, -7.15], [-0.182, 3.999, -7.163], [-3.897, 4.05, -7.042], [3.884, 7.991, -6.99], [-3.98, 1.993, -5.703], [-3.959, 6.06, -5.682], [-4.016, 9.986, -5.661], [-0.058, 2.026, -5.686], [-0.016, 6.003, -5.726], [2.005, 6.015, -4.253], [-2.005, 2.005, -4.253], [-2.005, 6.015, -4.253], [-2.005, 10.024, -4.253], [-6.015, 6.015, -4.253], [2.005, 8.019, -2.835], [-2.005, 4.01, -2.835], [-2.005, 8.019, -2.835], [-6.015, 4.01, -2.835], [2.005, 4.01, -2.835], [-4.01, 8.019, -1.418], [4.01, 8.019, -1.418], [0.0, 4.01, -1.418], [0.0, 8.019, -1.418], [-4.01, 4.01, -1.418], [-4.01, 10.024, 0.0], [0.0, 2.005, 0.0], [0.0, 6.015, 0.0], [-4.01, 2.005, 0.0], [-4.01, 6.015, 0.0], [-2.005, 6.015, 1.418], [-2.005, 10.024, 1.418], [-6.015, 6.015, 1.418], [2.005, 6.015, 1.418], [-2.005, 2.005, 1.418], [-2.005, 8.019, 2.835], [-6.015, 4.01, 2.835], [2.005, 4.01, 2.835], [2.005, 8.019, 2.835], [-2.005, 4.01, 2.835], [0.0, 4.01, 4.253], [0.0, 8.019, 4.253], [-4.01, 4.01, 4.253], [-4.01, 8.019, 4.253], [0.0, 0.0, 4.253], [-0.051, 5.981, 5.621], [-4.046, 1.948, 5.846], [-4.012, 6.052, 5.638], [-4.062, 10.009, 5.612], [-0.056, 2.057, 5.731], [-2.034, 5.521, 6.969], [1.95, 5.902, 7.008], [-6.011, 6.236, 7.084], [-2.338, 9.875, 7.295], [-1.896, 2.845, 7.274], [2.37, 7.968, 8.218], [-5.053, 4.2, 8.374], [-0.044, 9.632, 8.672], [-1.148, 7.027, 8.864], [-4.687, 8.591, 8.938], [0.108, 3.594, 9.193], [-2.318, 4.578, 9.677], [-3.464, 10.82, 9.885], [1.182, 5.944, 9.912], [-5.745, 6.32, 9.967], [-1.08, 1.462, 10.231], [-2.94, 7.466, 10.492], [-4.884, 3.614, 10.767], [0.384, 8.486, 11.102], [-4.858, 8.632, 12.018], [0.162, 3.666, 12.017], [-0.934, 6.47, 12.236], [-6.901, 4.652, 12.319], [-1.922, 9.576, 12.273], [-2.795, 2.716, 12.309], [-3.904, 5.652, 12.37], [2.352, 7.451, 12.475], [-4.856, 3.547, 14.211], [0.174, 8.59, 14.098], [-0.842, 1.69, 14.188], [-3.761, 10.535, 14.317], [-2.842, 7.615, 14.26], [-1.815, 4.604, 14.259], [1.132, 5.519, 14.15], [-5.904, 6.699, 14.166], [-2.854, 2.568, 16.143], [2.161, 7.603, 16.123], [-6.843, 4.611, 16.119], [-1.778, 9.597, 16.179], [-0.787, 6.607, 16.126], [0.172, 3.596, 16.165], [-4.867, 8.596, 16.144], [-3.87, 5.586, 16.127], [-4.853, 3.61, 18.24], [0.197, 8.59, 18.248], [-0.837, 1.581, 18.186], [-3.841, 10.614, 18.192], [-2.819, 7.585, 18.151], [-1.836, 4.597, 18.191], [1.187, 5.588, 18.257], [-5.856, 6.596, 18.246], [-6.978, 4.592, 20.156], [-1.863, 9.548, 20.142], [-2.803, 2.573, 20.103], [2.213, 7.649, 20.21], [-4.69, 8.581, 20.114], [-3.786, 5.686, 20.142], [-0.837, 6.608, 20.099], [0.072, 3.527, 20.202]]}, "structure_relaxed_in_r2scan": {"lattice_angstrom": [[4.01, 8.019, 0.0], [-8.019, 4.01, 0.0], [-1.03, 3.905, 36.134]], "species": ["Hf", "Hf", "Hf", "Hf", "Hf", "Hf", "Hf", "Hf", "As", "As", "As", "Hf", "Hf", "Hf", "Hf", "Hf", "As", "Hf", "Ga", "Ga", "Ga", "Ga", "Ga", "As", "As", "As", "As", "As", "Ga", "Ga", "Ga", "Ga", "Ga", "As", "As", "As", "As", "As", "Ga", "Ga", "Ga", "Ga", "Ga", "As", "As", "As", "As", "As", "Ga", "Ga", "Ga", "Ga", "Ga", "As", "As", "As", "As", "As", "Ga", "Ga", "Ga", "Ga", "Ga", "As", "As", "As", "As", "As", "Ga", "Ga", "Ga", "Ga", "Ga", "As", "As", "As", "As", "As", "Ga", "Ga", "Ga", "Ga", "Ga", "As", "As", "Hf", "As", "As", "As", "Hf", "Hf", "Hf", "Hf", "Hf", "Ga", "Ga", "Ga", "Hf", "Hf", "Hf", "Hf", "Hf", "Hf", "Hf", "Hf", "Au", "Au", "Au", "Au", "Au", "Au", "Au", "Au", "Hf", "Hf", "Hf", "Hf", "Hf", "Hf", "Hf", "Hf", "Hf", "Hf", "Hf", "Hf", "Hf", "Hf", "Hf", "Hf", "Au", "Au", "Au", "Au", "Au", "Au", "Au", "Au"], "cartesian_positions_angstrom": [[0.099, 7.746, -14.308], [-5.601, 5.608, -14.256], [-0.899, 0.693, -14.117], [-4.892, 2.66, -14.112], [1.191, 4.795, -14.095], [-2.811, 6.687, -13.876], [-1.788, 3.732, -13.838], [-3.878, 9.662, -13.81], [0.469, 2.602, -12.721], [-2.983, 1.57, -12.414], [-0.666, 6.004, -12.305], [-6.84, 3.937, -11.968], [1.953, 6.972, -11.925], [-4.972, 7.428, -11.816], [-1.548, 8.728, -11.823], [-3.88, 4.053, -11.606], [-3.914, 9.749, -10.925], [-0.062, 4.084, -10.536], [-0.952, 1.396, -10.575], [-2.73, 6.374, -10.285], [-5.929, 5.727, -9.878], [-1.519, 10.404, -9.702], [1.875, 5.789, -9.518], [-2.244, 4.164, -8.966], [-1.898, 8.124, -8.655], [2.017, 8.034, -8.586], [-6.031, 7.713, -8.349], [-6.04, 4.078, -8.133], [0.033, 8.001, -7.143], [-3.864, 8.068, -7.125], [-0.178, 4.007, -7.18], [-3.888, 4.068, -7.024], [3.864, 8.008, -6.992], [-3.979, 1.99, -5.693], [-3.965, 6.077, -5.661], [-4.023, 10.009, -5.646], [-0.059, 2.04, -5.676], [-0.015, 6.002, -5.716], [2.005, 6.015, -4.253], [-2.005, 2.005, -4.253], [-2.005, 6.015, -4.253], [-2.005, 10.024, -4.253], [-6.015, 6.015, -4.253], [2.005, 8.019, -2.835], [-2.005, 4.01, -2.835], [-2.005, 8.019, -2.835], [-6.015, 4.01, -2.835], [2.005, 4.01, -2.835], [-4.01, 8.019, -1.418], [4.01, 8.019, -1.418], [0.0, 4.01, -1.418], [0.0, 8.019, -1.418], [-4.01, 4.01, -1.418], [-4.01, 10.024, 0.0], [0.0, 2.005, 0.0], [0.0, 6.015, 0.0], [-4.01, 2.005, 0.0], [-4.01, 6.015, 0.0], [-2.005, 6.015, 1.418], [-2.005, 10.024, 1.418], [-6.015, 6.015, 1.418], [2.005, 6.015, 1.418], [-2.005, 2.005, 1.418], [-2.005, 8.019, 2.835], [-6.015, 4.01, 2.835], [2.005, 4.01, 2.835], [2.005, 8.019, 2.835], [-2.005, 4.01, 2.835], [0.0, 4.01, 4.253], [0.0, 8.019, 4.253], [-4.01, 4.01, 4.253], [-4.01, 8.019, 4.253], [0.0, 0.0, 4.253], [-0.047, 5.987, 5.613], [-4.034, 1.953, 5.815], [-4.005, 6.051, 5.648], [-4.074, 10.017, 5.599], [-0.062, 2.065, 5.74], [-2.011, 5.534, 7.007], [1.953, 5.861, 7.01], [-6.005, 6.233, 7.104], [-2.336, 9.896, 7.253], [-1.775, 2.92, 7.405], [2.354, 7.918, 8.238], [-4.975, 4.206, 8.432], [-0.019, 9.676, 8.59], [-1.111, 7.065, 8.908], [-4.685, 8.579, 8.922], [0.136, 3.594, 9.158], [-2.289, 4.622, 9.748], [-3.457, 10.84, 9.872], [1.213, 5.912, 9.932], [-5.733, 6.253, 9.947], [-1.086, 1.477, 10.194], [-2.925, 7.504, 10.527], [-4.862, 3.561, 10.798], [0.334, 8.527, 11.076], [-4.906, 8.611, 12.038], [0.143, 3.657, 12.004], [-0.924, 6.457, 12.235], [-6.93, 4.67, 12.302], [-1.954, 9.571, 12.317], [-2.773, 2.707, 12.357], [-3.916, 5.656, 12.385], [2.323, 7.428, 12.445], [-4.889, 3.568, 14.162], [0.161, 8.566, 14.089], [-0.84, 1.663, 14.232], [-3.812, 10.552, 14.349], [-2.835, 7.604, 14.303], [-1.82, 4.602, 14.287], [1.112, 5.526, 14.198], [-5.938, 6.687, 14.177], [-2.886, 2.57, 16.148], [2.14, 7.605, 16.112], [-6.84, 4.599, 16.135], [-1.798, 9.613, 16.153], [-0.804, 6.612, 16.118], [0.16, 3.585, 16.143], [-4.882, 8.585, 16.108], [-3.886, 5.57, 16.123], [-4.867, 3.602, 18.296], [0.169, 8.583, 18.268], [-0.851, 1.583, 18.2], [-3.864, 10.596, 18.206], [-2.845, 7.595, 18.164], [-1.839, 4.603, 18.204], [1.174, 5.579, 18.274], [-5.866, 6.598, 18.272], [-7.035, 4.57, 20.11], [-1.908, 9.538, 20.128], [-2.778, 2.561, 20.072], [2.193, 7.671, 20.185], [-4.688, 8.579, 20.152], [-3.778, 5.69, 20.113], [-0.864, 6.597, 20.058], [0.052, 3.493, 20.214]]}}], "notes_on_the_results": {"notes": ["the chemical potentials given are in the middle of the range that the two crystals allow; the search could add or remove atoms at those, as if from a reservoir, and the interface energy includes what that gained; had the two crystals been their only source, with pure elements left over, the same cells would give about 0.9 J/m², or less if those elements reacted in turn", "at electron barriers under 0.23 eV the Fermi level is inside r²SCAN's own conduction band, whose electrons may hold the barrier up", "in its cell the two crystals have mixed, so the interface isn't abrupt: the barrier there is that of the mixed layer found, and not of the contact's own crystal and face, and the interface energy includes the heat of that reaction, as far as this thin cell and short search let it go", "the calculated gap is 0.2 to 0.4 eV narrower than the measured one"]}, "run_times": ["structure search with the learned potential PET-MAD (137 atoms): 725 s on 16 vCPUs (AMD EPYC).", "r²SCAN relaxation in our DFT code (137 atoms): 250 s on 16 vCPUs (AMD EPYC).", "r²SCAN single point in our DFT code (137 atoms): 1,029 s on 60 vCPUs (Intel Xeon)."]}